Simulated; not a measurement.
{"formula": "Hf4In3", "space_group": "P6/mmm", "property": "optical response and colour of a metal", "method": {"name": "r²SCAN", "program": "dft", "known_error": "In our tests on 21 metals, its reflectance near 633 nm missed the measured one by 4 percentage points in the median, but by 19 to 28 in copper, TiN and AuAl₂, and in an earlier test by 38 in VN."}, "notes": ["The spectrum is that of independent particles, without local fields or spin–orbit coupling. The free electrons' damping isn't calculated, but taken as 0.1 eV. The transitions between bands are smeared by 0.1 eV, and their lifetimes, which would smooth peaks and dips, are left out.", "A reflectance is a flat surface's at normal incidence, and the colour is that of its mirror reflection in daylight. They and ε are means over polarisations. The film is free-standing and has that mean ε, and the sunlight is AM1.5G. The sphere is far smaller than the wavelength, and a value for a range is a mean over photon energy. The dip is the lowest clear local minimum from 390 to 750 nm, and its place is only rough.", "The lowest plasmon is taken as the first energy at which ε₁ rises through zero with an ε₂ under 2, or under 5 if that zero is sharp. The strongest peak of energy loss can lie far higher. Over 8 eV ε₁ often grazes zero, so the plasmon can be many eV wide, and another zero could have counted. Its energy hasn't been tested against measurement."], "values": {"unscreened_plasma_energy_of_free_electrons_eV": 3.52, "least_unscreened_plasma_energy_over_polarisations_eV": 2.57, "polarisation_of_plasmon_and_onset": "along c", "lowest_plasmon_eV": 14.6, "interband_onset_eV": null, "reflectance_percent": {"450 nm": 51, "550 nm": 55, "633 nm": 50, "650 nm": 50}, "permittivity_at_633_nm": {"ε1": 4.0, "ε2": 20}, "dip_in_reflectance": {"wavelength_nm": 630, "reflectance_percent": 50}, "interband_ε2": {"0.5 eV": 28, "0.75 eV": 41, "1 eV": 52, "1.25 eV": 35, "1.5 eV": 25, "2 eV": 20, "3 eV": 14, "5 eV": 15}, "colour_CIELAB": {"L*": 78, "a*": -4, "b*": 2, "C*": 5}, "sunlight_absorbed_by_an_opaque_piece_percent": 43, "daylight_through_a_10_nm_film_percent": 21, "width_of_hyperbolic_range_eV": 0.0, "absorption_of_a_small_sphere_in_water_um2_per_um3": {"400 to 700 nm": 15, "700 to 1350 nm": 4.9}, "mean_interband_ε2_from_800_to_2500_nm": 38}, "structure": {"cell": {"a": 5.62, "c": 5.507}, "sites": [["Hf", "2c", "1/3", "2/3", 0], ["Hf", "2e", 0, 0, 0.2364], ["In", "3g", 0.5, 0, 0.5]], "relaxed_in": "r²SCAN", "starting_structure": "a calculated one from the Alexandria database"}, "ground_state": {"method": "r²SCAN", "program": "dft", "energy_above_hull_meV_per_atom": 22, "magnetic_order": "none"}, "notes_on_the_results": {"notes": ["The free electrons' plasma energy is 3.52 eV (2.6 across c and 4.9 along c). The plasmon is given for light polarised along c, where the crystal conducts best. That polarisation's ε₁ first rises through zero at 0.75 eV, but with an ε₂ of 22 that is too damped to count as a plasmon. The lowest zero that is sharp, or has little loss, is the plasmon at 14.60 eV.", "Up to 8 eV, the mean ε₂ of the transitions between bands has local peaks of 51 at 1.0 eV, 15 at 5.0 eV and 7.1 at 7.5 eV. For light polarised along c, the ε₂ of the transitions between bands is already over 1 at 0.3 eV, the lowest energy that is looked at, so no onset is given. A clear window, in which it stays under 1 just above the plasmon, is looked for only where the plasmon lies under 5 eV.", "At 633 nm, depending on the polarisation, it reflects 47% across c and 55% along c, a contrast of 7 points by the unrounded values.", "Between 0.5 and 5 eV, a small sphere of it in water absorbs with its most prominent peak at 3.69 eV, where its cross-section for each volume is 37 μm² per μm³ and ε is 0.14 + 9.1i for the polarisation that absorbs most. The sphere's plasmon needs ε₁ near −3.5 and a small ε₂.", "From 1.06 eV to 1.81 eV, ε₁ is negative for one polarisation and positive for another, and that is the widest of several such stretches. But to count as hyperbolic it has to be larger in size than ε₂ in both, and no such range is 0.05 eV wide. Within that stretch it comes nearest at 1.61 eV, where ε is −5.3 + 20i across c and 6.8 + 26i along c."]}, "run_times": {"this_property": ["r²SCAN single point with independent-particle optics (7 atoms, 8×8×8 k-mesh, 136 bands, k·p interpolation between the k-points): 68 s on 4 vCPUs (AMD EPYC)."]}}